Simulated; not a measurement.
{"formula": "Zn2Ni3O8", "space_group": "C2/m", "property": "Seebeck coefficient against doping and temperature", "of": {"carriers": "electrons"}, "method": {"name": "Boltzmann equation at a constant relaxation time, on HSE06's bands with spin–orbit coupling, as our own script fitted them to its levels and r²SCAN's", "program": "The DFT code and BoltzTraP2 26.3.1", "known_error": "In our only tests with gaps over 1 eV in r²SCAN, on three oxides and TiCoSb, whose gaps reach 2.2 eV, it fell short of all 14 measured coefficients, typically by a third."}, "notes": ["BoltzTraP2 interpolated the bands from 354 k-points that symmetry leaves distinct, and misses further points near the edges by about 1 meV.", "Each mass is that of one parabolic band with as many electrons and the same conductivity or Seebeck coefficient.", "The values without an axis are for grains of all orientations side by side. In so low a symmetry the axes are the conductivity's principal ones, which are found anew at each doping and temperature.", "While one sign of carrier conducts, the coefficient depends on how the relaxation time changes with energy, and not on its length. The second set of values has scattering in proportion to the density of states, which in doped crystals missed measurements by more, nearly always falling short, and sometimes had the wrong sign.", "Doping only moves the Fermi level in the static crystal's bands, which is crude at 10²¹ per cm³. Phonon drag and polarons are left out, and whether the crystal can be so doped or so heated isn't calculated.", "The remaining notes are on the crystal's structure and ground state.", "In a compound of low-spin Fe, Co or Ni without moments, the gap in r²SCAN+U can be too wide as well as too narrow."], "caution": "Some of these results are doubtful; see the notes after them.", "values": {"net_doping_per_cm3": [1e+18, 1e+19, 1e+20, 1e+21], "seebeck_coefficient_microvolt_per_K": {"300 K": [-611, -414, -231, -108], "600 K": [-740, -542, -347, -171], "900 K": [-799, -601, -403, -213]}, "seebeck_coefficient_with_scattering_by_density_of_states_microvolt_per_K": {"300 K": [-526, -330, -144, -31], "600 K": [-636, -438, -244, -81], "900 K": [-707, -508, -312, -130]}, "seebeck_coefficient_by_axis_microvolt_per_K": {"best conducting": {"300 K": [-615, -418, -235, -114], "600 K": [-748, -550, -355, -179], "900 K": [-804, -606, -409, -218]}, "second": {"300 K": [-615, -418, -235, -106], "600 K": [-736, -538, -343, -163], "900 K": [-792, -594, -397, -206]}, "third": {"300 K": [-601, -404, -220, -99], "600 K": [-730, -532, -338, -166], "900 K": [-796, -598, -400, -213]}}, "conductivity_over_relaxation_time_1e18_per_ohm_m_s": {"300 K": [0.021, 0.21, 2.1, 19], "600 K": [0.017, 0.17, 1.7, 15], "900 K": [0.013, 0.13, 1.3, 12]}, "conductivity_over_relaxation_time_by_axis_1e18_per_ohm_m_s": {"best conducting": {"300 K": [0.027, 0.27, 2.7, 25], "600 K": [0.023, 0.23, 2.3, 21], "900 K": [0.018, 0.18, 1.8, 17]}, "second": {"300 K": [0.02, 0.2, 1.9, 18], "600 K": [0.016, 0.16, 1.6, 14], "900 K": [0.012, 0.12, 1.2, 11]}, "third": {"300 K": [0.017, 0.17, 1.7, 13], "600 K": [0.013, 0.13, 1.2, 11], "900 K": [0.0095, 0.095, 0.93, 8.4]}}, "fermi_level_above_the_conduction_band_bottom_eV": {"300 K": [-0.11, -0.05, 0.02, 0.12], "600 K": [-0.3, -0.18, -0.06, 0.08], "900 K": [-0.52, -0.35, -0.17, 0.03]}, "conductivity_mass_in_electron_masses": {"300 K": [1.3, 1.3, 1.3, 1.5], "600 K": [1.6, 1.6, 1.7, 1.9], "900 K": [2.1, 2.1, 2.2, 2.4]}, "seebeck_mass_in_electron_masses": {"300 K": [2.5, 2.5, 2.7, 3.9], "600 K": [3.4, 3.4, 3.4, 3.7], "900 K": [3.5, 3.5, 3.6, 3.6]}, "highest_power_factor_over_relaxation_time_1e10_W_per_m_K2_s": {"300 K": 21, "600 K": 44, "900 K": 54}, "doping_at_that_power_factor_per_cm3": {"300 K": 1e+21, "600 K": 1e+21, "900 K": 1e+21}, "seebeck_coefficient_at_that_power_factor_microvolt_per_K": {"300 K": -108, "600 K": -171, "900 K": -213}, "gap_of_these_bands_eV": 2.32}, "structure": {"cell": {"a": 9.675, "b": 5.577, "c": 4.802, "beta": 103.52}, "sites": [["Zn", "4i", 0.2908, 0, 0.8847], ["Ni", "2a", 0, 0, 0], ["Ni", "4h", 0, 0.2516, 0.5], ["O", "4i", 0.1011, 0, 0.3791], ["O", "4i", 0.392, 0, 0.5816], ["O", "8j", 0.1132, 0.2262, 0.8712]], "relaxed_in": "r²SCAN+U (U = 2.4 eV on Ni)", "starting_structure": "a calculated one from the Alexandria database"}, "ground_state": {"method": "r²SCAN+U", "program": "dft", "energy_above_hull_meV_per_atom": 81, "magnetic_order": "none"}, "notes_on_the_results": {"notes": ["The bands are r²SCAN's, corrected by a fit to HSE06's own levels at 66 k-points. Near the edges the fit misses a point that is left out of it by about 21 meV, on average.", "The bands have a gap of 2.32 eV, against a gap of 1.00 eV in r²SCAN with spin–orbit coupling.", "Within 0.3 eV of their bottom, the conduction bands have minima at a point near k = (0.48, 0, −0.4) (2 valleys) and at a point near k = (0.3, 0.44, 0.27) (4 valleys, 0.09 eV higher). Here k is in the reciprocal axes of the conventional cell. Near the valence band's top the fit misses one of HSE06's own levels by 72 meV. Valleys with a barrier of under 15 meV between them count as one.", "The highest power factor is sought among the dopings of 10¹⁷ to 10²¹ per cm³ that give the coefficient the carriers' own sign, and leave the Fermi level within 0.5 eV of the gap. At 300, 600 and 900 K it is still rising at one of those limits."]}, "run_times": {"this_property": ["r²SCAN single point, 2 runs (13 atoms): 6 s (64 k-points) and 15 s (320 k-points) on 4 vCPUs (AMD EPYC).", "r²SCAN single point with band energies (13 atoms, 64 k-points, bands at 151 k-points): 8 s on 16 vCPUs (AMD EPYC).", "r²SCAN single point with band energies, 2 runs (13 atoms, 64 k-points): 7 s (bands at 23 k-points) and 8 s (bands at 15 k-points) on 4 vCPUs (AMD EPYC).", "r²SCAN+SOC single point with band energies, 6 runs (13 atoms, 64 k-points): from 6 s (bands at 12 k-points) to 21 s (bands at 99 k-points) on 16 vCPUs (AMD EPYC), summing to 85 s.", "Gaussian-process model of a hybrid's correction to the bands, 5 runs: 2 to 3 s each on 4 vCPUs (AMD EPYC), summing to 13 s.", "HSE06+SOC single point with band energies, 4 runs (13 atoms, 30 k-points, light settings): from 44 s (bands at 12 k-points) to 80 s (bands at 18 k-points) on 16 vCPUs, summing to 4.2 min.", "BoltzTraP2, band interpolation and Boltzmann transport (13 atoms, 14 bands, 354 irreducible k-points): 8 s on 4 vCPUs (AMD EPYC).", "BoltzTraP2, band interpolation and search for valleys (13 atoms, 14 bands, 354 irreducible k-points): 3 s on 4 vCPUs (AMD EPYC).", "Together these used 96 vCPU-minutes."]}}